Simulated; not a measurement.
{"formula": "K3HgI3", "space_group": "R-3", "property": "Bader charges", "method": {"name": "r²SCAN+rVV10, with Bader's analysis of the density", "program": "our DFT code", "known_error": "In our tests on over 100 crystals, our DFT code's and VASP's mean charges of an element differed by 0.01 e in the median, and by about 0.3 e at most, in perchlorates, where our DFT code's match a calculation with all the electrons."}, "notes": ["A Bader charge is not an oxidation state: in a salt it's usually smaller, and in an alloy it also counts how the atoms share the space.", "Our own script averages the atoms' charges, and gives any maximum of the density on a bond between two like atoms of a non-metal or metalloid to those atoms.", "The values leave out spin–orbit coupling.", "The remaining notes are on the crystal's structure and ground state.", "The gap in r²SCAN+rVV10 is typically 20 to 30% too narrow, by our tests.", "With spin–orbit coupling a gap in r²SCAN+rVV10 is usually too narrow, so it needn't be nearer the real one than the gap without."], "structure": {"cell": {"a": 10.382, "c": 20.922}, "sites": [["K", "18f", 0.0043, 0.3287, 0.2514], ["Hg", "6c", 0, 0, 0.3321], ["I", "18f", 0.0048, 0.3278, 0.0852]], "relaxed_in": "r²SCAN+rVV10", "starting_structure": "a calculated one from the Alexandria database"}, "values": {"mean_charges_e": {"K": 0.83, "Hg": -0.1, "I": -0.8}, "mean_basin_volumes_Å3": {"K": 23.1, "Hg": 43.9, "I": 58.7}}, "ground_state": {"method": "r²SCAN+rVV10", "program": "our DFT code", "energy_above_hull_meV_per_atom": 114, "magnetic_order": "none"}, "notes_on_the_results": {"notes": ["The basins leave out 11% of the cell, where the density is under 0.001 electrons per bohr³."]}, "run_times": {"this_property": ["Our DFT code, r²SCAN+rVV10 single point with Bader charges (14 atoms, 4×4×4 k-mesh): 15 s on 16 vCPUs (Intel Xeon)."]}}